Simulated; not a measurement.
{"formula": "NpO2(IO3)", "space_group": "Pna2_1", "property": "magnetic ordering temperature, exchange couplings and magnons", "method": {"name": "r²SCAN fit to collinear orders' energies, with a classical Monte Carlo", "program": "The DFT code and UppASD 6.0.2", "known_error": "Our tests had too few crystals with such spins to give its error."}, "notes": ["These values belong to the calculated collinear order, which may well not be the real one, and another order would have others.", "The couplings are from the energies of collinear orders, with the relaxed crystal held. 19 runs were made, in cells of up to 56 atoms. The k-meshes have 12 to 24 points.", "The Curie–Weiss temperature is much rougher than an ordering temperature, and can have the wrong sign where couplings compete.", "With the same couplings, quantum spins S would have mean-field and Curie–Weiss temperatures (S + 1)/S times as large as these classical ones.", "The remaining notes are on the crystal's structure and ground state.", "A partly filled 5f shell has several states in r²SCAN, and a calculation can end in one that is up to 0.1 eV per atom above the lowest, with another gap and another ranking of the magnetic orders.", "The ground state's moments on neptunium are the spins alone, without the orbital moments that spin–orbit coupling brings. The real moments on neptunium, and their order, may be quite different, or they may vanish.", "r²SCAN puts the filled 5f levels of neptunium too high and the empty ones too low, so the real gap may be much wider than r²SCAN's, as it was by 1.5 to 2 eV in our tests of three dioxides.", "With spin–orbit coupling a gap in r²SCAN is usually too narrow, so it needn't be nearer the real one than the gap without.", "r²SCAN can choose the wrong magnetic order, or give one to a crystal that really has none."], "caution": "The crystal's structure or ground state is in some doubt; see the notes after the results.", "structure": {"cell": {"a": 13.911, "b": 6.029, "c": 5.582}, "sites": [["Np", "4a", 0.0296, 0.249, 0], ["I", "4a", 0.2184, 0.509, 0.491], ["O", "4a", 0.0126, 1.0062, 0.1931], ["O", "4a", 0.0459, 0.49, 0.7896], ["O", "4a", 0.141, 0.7395, 0.4189], ["O", "4a", 0.1739, 0.3133, 0.2701], ["O", "4a", 0.176, 0.1012, 0.83]], "relaxed_in": "r²SCAN", "starting_structure": "a measured one from the Crystallography Open Database"}, "values": {"curie_temperature_K": null}, "ground_state": {"method": "r²SCAN", "program": "dft", "energy_above_hull_meV_per_atom": 2, "magnetic_order": "ferromagnetic", "kind_of_order_is_decided_in_this_method": false}, "notes_on_the_results": {"notes": ["Because of the f moments of Np, none of the figures below is given as a value.", "They are fitted to E = −Σ J e·e over pairs of unit vectors, so a positive J favours parallel spins. There are 8 couplings, out to 8.2 Å, which take in those of longer bonds. The fit has no separate term for one bond within that reach, at 8.22 Å, so its coupling is either missing or taken in by others. The fit misses the energies by 0.00 meV per spin, where those energies span 7.9 meV per spin. The spins are Np 2.0 μB, by the orders' net moments. Spin–orbit coupling is left out, and the functional describes the f moments of Np badly, so what follows may be far from the truth.", "The chief couplings in meV, each with the first atom's number of such neighbours: Np–Np +2.43 (2 at 4.18 Å), +1.50 (2 at 4.20 Å), +0.04 (2 at 5.58 Å), +0.07 (2 at 6.03 Å), +0.04 (2 at 6.96 Å), +0.04 (2 at 7.38 Å), −0.02 (2 at 7.38 Å), −0.06 (2 at 8.22 Å).", "All of one atom's couplings add up to: Np +8.06 meV.", "In the model this order is stable against every small turn, so no spiral, canting or other order lies lower.", "In a classical Monte Carlo (UppASD) it orders at 16 K, against 31 K in mean field. The Curie–Weiss temperature is +31 K for these classical spins.", "Magnons, by UppASD's linear spin-wave theory without anisotropy: their band is 16 meV wide, and the stiffness D of ħω = Dq² is 14 meV Å², the geometric mean of three principal values that run from 2.8 to 34. That is an exchange stiffness A of 0.10 pJ/m.", "The remaining notes are on the crystal's structure and ground state.", "The magnetic order is undecided, since the lowest states are too close to rank with confidence."]}, "run_times": {"this_property": ["r²SCAN single point, 18 runs (spin-polarised): from 1.7 min (28 atoms, 24 k-points) to 9.3 min (56 atoms, 12 k-points) on 16 vCPUs (AMD EPYC), summing to 70 min.", "r²SCAN single point (28 atoms, 24 k-points, spin-polarised): 4.2 min on 4 vCPUs (AMD EPYC).", "UppASD, classical Heisenberg Monte Carlo temperature scan with the model's ground state and spin waves (4 spins and 32 couplings per cell, supercells of some thousands of spins): 44 s on 16 vCPUs (AMD EPYC).", "Together these used 19 vCPU-hours."]}}